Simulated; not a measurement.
{"formula": "MnNi3", "space_group": "Pmmn", "property": "magnetic ground state among collinear orders", "method": {"name": "r²SCAN", "program": "dft", "known_error": "On metals of V to Ni other than oxides and halides in our tests, it told rightly whether a magnet has a net moment or is an antiferromagnet in 82 of 96, made strong magnets' net moments 14% too large on average, and gave moments to 13 of 22 that have no magnetic order. Its competing phases and elements may have used any of our builds. Put on one zero, their energies agreed within 0.13 meV per atom in nine of ten, but about one magnetic run in fifty ended in another state."}, "notes": ["The moments are spins alone, and a site's is that within a sphere whose radius is about 0.4 of its atom's shortest bond.", "A label such as Ni1 counts that element's sites, in the structure's order.", "Moments that are too large can reverse the polarisation's sign, as they do in iron.", "In our tests r²SCAN made most magnetic metals' net moments too large, a few by over half. A weak moment can be several times too large, and even a large one may not be real."], "caution": "Some of these results are doubtful; see the notes after them.", "structure": {"origin_choice": 2, "cell": {"a": 4.087, "b": 5.049, "c": 4.361}, "sites": [["Mn", "2a", 0.25, 0.25, 0.1646], ["Ni", "2b", 0.25, 0.75, 0.1842], ["Ni", "4e", 0.25, 0.0017, 0.6666]], "relaxed_in": "r²SCAN", "starting_structure": "a calculated one from the Alexandria database"}, "values": {"magnetic_order": "ferromagnetic", "kind_of_order_is_decided_in_this_method": true, "net_moment_μB_per_formula_unit": 5.65, "magnetisation_T": 1.46, "site_moments_μB": {"Mn": 3.55, "Ni1": 0.84, "Ni2": 0.72}, "spin_polarisation_at_fermi_level_percent": -58, "list_of_orders": [{"order": "parallel spins", "energy_meV_per_magnetic_atom": 0}, {"order": "spins opposed in none of the Mn–Mn pairs at 3.55 Å, none at 4.09 Å and all at 4.37 Å", "energy_meV_per_magnetic_atom": 36}, {"order": "spins opposed in 1/4 of the Mn–Mn pairs at 3.55 Å, half at 4.09 Å and 1/6 at 4.37 Å", "energy_meV_per_magnetic_atom": 37}, {"order": "spins opposed in all of the Mn–Mn pairs at 3.55 Å, none at 4.09 Å and 1/3 at 4.37 Å", "energy_meV_per_magnetic_atom": 47}]}, "measured": ["Measured on MnNi3 (Pm-3m): ordered moment 3.18 μB (for Mn, ordered alloy, average Mn moment).", "Measured on Ni3Mn (Pm-3m): ordered moment 3.15 μB (for Mn, atomically ordered alloy, approximate value).", "Measured on Ni3Mn (Cu3Au type, ordered, Pm-3m): ordered moment 3.18 μB (for Mn, 298 K, neutron diffraction).", "Measured on Ni3Mn (Cu3Au type, ordered, Pm-3m): saturation magnetisation 1.11 T (annealed near 400 C, low temperature, approximate).", "Measured on Ni3Mn (L1_2, Pm-3m): saturation magnetisation 1 T.", "Measured on Ni0.75Mn0.25 (Pm-3m): saturation moment per atom 1.02 μB (atomically ordered).", "Measured on MnNi3 (Cu3Au(L1_2) type, ordered, Pm-3m): saturation moment per atom 1.1 μB (extrapolated to 0 K, highest reported value).", "Measured on Ni3Mn (Cu3Au type, Pm-3m): saturation moment per atom 1.1 μB (0 K, ordered state)."], "ground_state": {"method": "r²SCAN", "program": "dft", "energy_above_hull_meV_per_atom": 72}, "notes_on_the_results": {"notes": ["By their coarse meshes of k-points, the list's energies can be several meV off.", "The polarisation is averaged over about 0.1 eV, and is negative since it favours the minority spin.", "The crystal lies 72 meV per atom above another structure of this formula, a measured one (COD 1523338) in space group Pm-3m.", "This is the lowest state found from 12 collinear starts. The list's distances and energies, per Mn or Ni atom, are from rougher runs with fewer k-points, on the structure relaxed from parallel spins. With the two compared states relaxed and with the full k-points, the best other state lies 34 meV per Mn or Ni atom higher. The list leaves out further states, from +47 up."]}}